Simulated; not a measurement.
{"formula": "CH3KO4S", "space_group": "P2_1/c", "property": "phonon spectrum", "method": {"name": "harmonic phonons by finite displacements in r²SCAN+rVV10", "program": "The DFT code for the forces and phonopy 4.13 for the interpolation, with our own scripts for the force constants and sums", "known_error": "In our tests of r²SCAN on insulators without moments, the highest optical frequency at Γ, without any longitudinal shift, was typically 1.3% from the measured one (91 crystals) and the entropy at 298 K 1.2% (62), with nine in ten within about 6 and 4%, but one soft polar mode was 30% too low."}, "notes": ["The force constants are from frozen waves at 8 distinct wavevectors, on a superlattice that is at least 13 Å across.", "The LO–TO splitting is from Born charges and ε∞ found by perturbation theory with r²SCAN.", "The sums over the modes are given whether or not the crystal survives to each temperature, and leave out anharmonicity and thermal expansion.", "An instability between the calculated wavevectors could be missed, as could a weak one to a uniform strain.", "The Debye temperature is that of a Debye spectrum with the same mean frequency, and can lie far from the usual one, which rests on the sound waves.", "The dispersion's lines are in the reciprocal axes of the conventional cell, and run from Γ up to the wave that doubles the primitive cell. A point with * is interpolated, which is least sure for the lowest branches, and can make a real mode imaginary. At ζ = 0 the longitudinal modes have their shift for that direction. Only the lowest and the highest modes are listed, and … stands for the rest.", "Wavevectors q are in the reciprocal axes of the conventional cell.", "The remaining notes are on the crystal's structure and ground state.", "The gap in r²SCAN+rVV10 is typically 20 to 30% too narrow, by our tests."], "values": {"has_imaginary_modes": false, "highest_frequency_cm-1": 3159, "optical_frequencies_at_gamma_cm-1": [52, 58, 62, 65, 70, 75, 80, 81, 88, 90, 93, 96, 99, 105, 107, 115, 116, 117, 120, 126, 126, 127, 140, 142, 143, 147, 149, 152, 154, 156, 159, 170, 173, 175, 176, 180, 184, 210, 214, 215, 219, 280, 281, 299, 303, 405, 410, 410, 412, 438, 440, 446, 453, 553, 554, 555, 556, 560, 563, 569, 573, 608, 609, 615, 615, 742, 744, 748, 762, 1002, 1002, 1003, 1017, 1063, 1064, 1066, 1067, 1170, 1171, 1172, 1174, 1193, 1195, 1206, 1210, 1212, 1213, 1231, 1232, 1255, 1268, 1269, 1274, 1462, 1465, 1467, 1470, 1472, 1489, 1492, 1494, 1496, 1497, 1499, 1500, 3028, 3029, 3029, 3030, 3112, 3113, 3115, 3117, 3156, 3156, 3157, 3159], "frequencies_at_zone_boundary_cm-1": {"q = (1/2, 0, 0)": [30, 34, 45, 51, 52, 66, 67, 72, 79, 80, 80, 81, 87, 92, 92, 96, 110, 110, 111, 114, 116, 120, 121, 124, 131, 133, 137, 147, 149, 151, 156, 163, 164, 165, 169, 173, 175, 176, 182, 186, 209, 214, 215, 219, 279, 280, 303, 304, 404, 410, 411, 413, 443, 445, 445, 448, 554, 555, 555, 555, 561, 563, 569, 573, 610, 612, 614, 614, 739, 754, 762, 762, 1001, 1003, 1017, 1032, 1063, 1064, 1067, 1068, 1169, 1171, 1171, 1174, 1195, 1196, 1206, 1210, 1213, 1216, 1229, 1231, 1258, 1267, 1270, 1294, 1462, 1465, 1467, 1470, 1472, 1489, 1492, 1494, 1496, 1497, 1499, 1500, 3028, 3029, 3029, 3030, 3112, 3113, 3115, 3117, 3156, 3156, 3157, 3159], "q = (0, 0, 1/2)": [39, 39, 53, 53, 66, 66, 72, 72, 83, 83, 90, 90, 93, 93, 99, 99, 105, 105, 116, 116, 120, 120, 123, 123, 133, 133, 144, 144, 150, 150, 153, 153, 162, 162, 169, 169, 173, 173, 182, 182, 213, 213, 218, 218, 281, 281, 301, 301, 408, 408, 411, 411, 442, 442, 446, 446, 553, 553, 556, 556, 566, 566, 572, 572, 610, 610, 614, 614, 745, 745, 754, 754, 1002, 1002, 1011, 1011, 1064, 1064, 1065, 1065, 1171, 1171, 1173, 1173, 1194, 1194, 1210, 1210, 1223, 1223, 1242, 1242, 1261, 1261, 1275, 1275, 1464, 1464, 1470, 1470, 1478, 1478, 1491, 1491, 1496, 1496, 1502, 1502, 3028, 3028, 3030, 3030, 3112, 3112, 3117, 3117, 3156, 3156, 3158, 3158], "q = (0, 1/2, 0)": [43, 43, 56, 56, 73, 73, 78, 78, 83, 83, 95, 95, 98, 98, 99, 99, 104, 104, 109, 109, 118, 118, 123, 123, 137, 137, 139, 139, 145, 145, 151, 151, 159, 159, 170, 170, 175, 175, 180, 180, 212, 212, 223, 223, 289, 289, 293, 293, 407, 407, 412, 412, 438, 438, 449, 449, 555, 555, 557, 557, 562, 562, 571, 571, 609, 609, 615, 615, 751, 751, 758, 758, 1001, 1001, 1009, 1009, 1066, 1066, 1067, 1067, 1171, 1171, 1172, 1172, 1193, 1193, 1210, 1210, 1219, 1219, 1223, 1223, 1262, 1262, 1287, 1287, 1460, 1460, 1470, 1470, 1474, 1474, 1491, 1491, 1502, 1502, 1506, 1506, 3029, 3029, 3029, 3029, 3112, 3112, 3117, 3117, 3156, 3156, 3158, 3158], "q = (1/2, 1/2, 0)": [44, 44, 61, 61, 70, 70, 72, 72, 81, 81, 95, 95, 97, 97, 99, 99, 108, 108, 113, 113, 114, 114, 120, 120, 139, 139, 141, 141, 143, 143, 154, 154, 158, 158, 168, 168, 172, 172, 183, 183, 213, 213, 223, 223, 288, 288, 292, 292, 406, 406, 412, 412, 442, 442, 446, 446, 555, 555, 556, 556, 562, 562, 571, 571, 611, 611, 613, 613, 747, 747, 762, 762, 1003, 1003, 1010, 1010, 1066, 1066, 1068, 1068, 1171, 1171, 1173, 1173, 1193, 1193, 1210, 1210, 1219, 1219, 1223, 1223, 1261, 1261, 1287, 1287, 1460, 1460, 1470, 1470, 1474, 1474, 1491, 1491, 1502, 1502, 1506, 1506, 3029, 3029, 3029, 3029, 3112, 3112, 3117, 3117, 3156, 3156, 3158, 3158], "q = (1/2, 0, 1/2)": [44, 44, 52, 52, 66, 66, 68, 68, 85, 85, 89, 89, 96, 96, 98, 98, 109, 109, 112, 112, 120, 120, 128, 128, 134, 134, 140, 140, 151, 151, 153, 153, 163, 163, 165, 165, 172, 172, 179, 179, 213, 213, 218, 218, 280, 280, 303, 303, 407, 407, 411, 411, 439, 439, 449, 449, 554, 554, 556, 556, 565, 565, 571, 571, 609, 609, 615, 615, 742, 742, 759, 759, 1000, 1000, 1017, 1017, 1064, 1064, 1065, 1065, 1170, 1170, 1173, 1173, 1194, 1194, 1210, 1210, 1224, 1224, 1234, 1234, 1266, 1266, 1274, 1274, 1464, 1464, 1471, 1471, 1478, 1478, 1491, 1491, 1496, 1496, 1502, 1502, 3028, 3028, 3030, 3030, 3112, 3112, 3117, 3117, 3156, 3156, 3158, 3158], "q = (1/2, 1/2, 1/2)": [55, 55, 60, 60, 72, 72, 83, 83, 85, 85, 91, 91, 98, 98, 102, 102, 109, 109, 112, 112, 118, 118, 130, 130, 135, 135, 138, 138, 147, 147, 151, 151, 157, 157, 168, 168, 172, 172, 176, 176, 215, 215, 219, 219, 290, 290, 291, 291, 407, 407, 411, 411, 438, 438, 448, 448, 554, 554, 556, 556, 566, 566, 570, 570, 609, 609, 615, 615, 743, 743, 760, 760, 1000, 1000, 1012, 1012, 1064, 1064, 1067, 1067, 1172, 1172, 1172, 1172, 1194, 1194, 1209, 1209, 1223, 1223, 1224, 1224, 1262, 1262, 1286, 1286, 1464, 1464, 1467, 1467, 1479, 1479, 1482, 1482, 1500, 1500, 1509, 1509, 3029, 3029, 3030, 3030, 3112, 3112, 3117, 3117, 3156, 3156, 3158, 3158], "q = (0, 1/2, 1/2)": [60, 60, 66, 66, 72, 72, 74, 74, 90, 90, 91, 91, 99, 99, 102, 102, 104, 104, 111, 111, 121, 121, 127, 127, 129, 129, 141, 141, 145, 145, 155, 155, 157, 157, 165, 165, 176, 176, 176, 176, 215, 215, 219, 219, 290, 290, 291, 291, 408, 408, 410, 410, 442, 442, 445, 445, 555, 555, 555, 555, 566, 566, 570, 570, 611, 611, 613, 613, 749, 749, 755, 755, 1002, 1002, 1008, 1008, 1065, 1065, 1066, 1066, 1171, 1171, 1172, 1172, 1194, 1194, 1209, 1209, 1223, 1223, 1224, 1224, 1263, 1263, 1286, 1286, 1464, 1464, 1467, 1467, 1479, 1479, 1482, 1482, 1500, 1500, 1509, 1509, 3029, 3029, 3030, 3030, 3112, 3112, 3117, 3117, 3156, 3156, 3158, 3158]}, "dispersion_cm-1": {"(ζ, 0, 0)": {"ζ = 0": [0, 0, 0, 52, 58, 62, 65, 70, 75, 80, 81, 89, 90, 95, 96, 99, 105, "…", 3115, 3117, 3156, 3156, 3157, 3159], "ζ = 1/4*": [19, 20, 33, 53, 57, 62, 65, 69, 77, 80, 83, 87, 89, 91, 97, "…", 3115, 3117, 3156, 3156, 3157, 3159], "ζ = 1/2": [30, 34, 45, 51, 52, 65, 67, 72, 79, 80, 80, 81, 87, 92, 92, "…", 3115, 3117, 3156, 3156, 3157, 3159]}, "(0, ζ, 0)": {"ζ = 0": [0, 0, 0, 52, 59, 63, 65, 70, 75, 80, 81, 88, 90, 93, 96, 104, 105, "…", 3115, 3117, 3156, 3156, 3157, 3159], "ζ = 1/4*": [23, 28, 49, 57, 70, 70, 72, 74, 76, 83, 85, 87, 91, 93, 97, "…", 3117, 3156, 3156, 3157, 3158], "ζ = 1/2": [43, 43, 56, 56, 73, 73, 78, 78, 83, 83, 95, 95, 98, 98, 99, 99, 104, 104, 109, 109, 118, 118, 123, 123, 137, 137, 139, 139, 145, 145, "…", 3029, 3029, 3112, 3112, 3117, 3117, 3156, 3156, 3158, 3158]}, "(0, 0, ζ)": {"ζ = 0": [0, 0, 0, 52, 58, 62, 65, 70, 75, 80, 81, 90, 91, 94, 96, 99, 105, "…", 3115, 3117, 3156, 3156, 3157, 3159], "ζ = 1/4*": [23, 25, 50, 53, 60, 62, 65, 73, 77, 79, 85, 86, 93, 96, 100, "…", 3117, 3156, 3156, 3158, 3159], "ζ = 1/2": [39, 39, 53, 53, 66, 66, 72, 72, 83, 83, 90, 90, 93, 93, 99, 99, 105, 105, 116, 116, 120, 120, 123, 123, 133, 133, 144, 144, 150, 150, "…", 3030, 3030, 3112, 3112, 3117, 3117, 3156, 3156, 3158, 3158]}}, "density_of_states": {"bin_width_cm-1": 200, "percent_of_modes": [33, 7, 13, 7, 0, 11, 8, 10, 0, 0, 0, 0, 0, 0, 0, 10]}, "mean_frequency_cm-1": 857, "mean_frequency_by_element_cm-1": {"K": 127, "H": 1673, "C": 716, "O": 508, "S": 672}, "debye_temperature_of_the_mean_frequency_K": 1644, "widest_gap_cm-1": 1519, "branch_groups": [{"branches": 40, "range_cm-1": [0, 202], "kinetic_energy_percent": {"O": 43, "K": 30, "C": 12}}, {"branches": 4, "range_cm-1": [209, 223], "kinetic_energy_percent": {"H": 81, "O": 11}}, {"branches": 4, "range_cm-1": [279, 304], "kinetic_energy_percent": {"O": 45, "C": 31, "H": 20}}, {"branches": 4, "range_cm-1": [404, 413], "kinetic_energy_percent": {"O": 97}}, {"branches": 4, "range_cm-1": [438, 453], "kinetic_energy_percent": {"O": 74, "C": 19}}, {"branches": 8, "range_cm-1": [553, 573], "kinetic_energy_percent": {"O": 80, "S": 16}}, {"branches": 4, "range_cm-1": [608, 616], "kinetic_energy_percent": {"O": 70, "S": 22}}, {"branches": 4, "range_cm-1": [739, 765], "kinetic_energy_percent": {"O": 49, "S": 42}}, {"branches": 4, "range_cm-1": [998, 1037], "kinetic_energy_percent": {"O": 60, "C": 36}}, {"branches": 4, "range_cm-1": [1063, 1069], "kinetic_energy_percent": {"O": 83}}, {"branches": 4, "range_cm-1": [1169, 1174], "kinetic_energy_percent": {"H": 75, "C": 17}}, {"branches": 2, "range_cm-1": [1193, 1196], "kinetic_energy_percent": {"H": 71, "C": 17, "O": 10}}, {"branches": 10, "range_cm-1": [1206, 1295], "kinetic_energy_percent": {"O": 44, "S": 35, "H": 16}}, {"branches": 12, "range_cm-1": [1459, 1509], "kinetic_energy_percent": {"H": 94}}, {"branches": 4, "range_cm-1": [3028, 3030], "kinetic_energy_percent": {"H": 98}}, {"branches": 4, "range_cm-1": [3112, 3117], "kinetic_energy_percent": {"H": 90}}, {"branches": 4, "range_cm-1": [3156, 3159], "kinetic_energy_percent": {"H": 91}}], "zero_point_energy_meV_per_atom": 159.4, "vibrational_free_energy_meV_per_atom": {"50 K": 159, "100 K": 157, "200 K": 147, "298 K": 133, "600 K": 62, "1000 K": -75}, "vibrational_entropy_J_per_K_mol_atoms": {"50 K": 2.0, "100 K": 5.9, "200 K": 12.1, "298 K": 16.9, "600 K": 27.7, "1000 K": 37.7}, "isochoric_heat_capacity_J_per_K_mol_atoms": {"50 K": 3.8, "100 K": 7.3, "200 K": 10.8, "298 K": 13.1, "600 K": 17.9, "1000 K": 21.0}, "isochoric_specific_heat_at_298_K_J_per_g_K": 0.872, "mean_on_site_force_constant_N_per_m": {"K": 42, "H": 232, "C": 827, "O": 389, "S": 1263}, "rms_displacement_along_one_axis_at_298_K_Å": {"K": 0.145, "H": 0.27, "C": 0.18, "O": 0.158, "S": 0.125}, "rms_displacement_along_one_axis_at_0_K_Å": {"K": 0.063, "H": 0.164, "C": 0.083, "O": 0.072, "S": 0.05}, "rms_displacement_by_axis_at_298_K_Å": {"K": {"a": 0.162, "b": 0.135, "c": 0.137}, "H": {"a": 0.238, "b": 0.295, "c": 0.278}, "C": {"a": 0.163, "b": 0.196, "c": 0.181}, "O": {"a": 0.167, "b": 0.145, "c": 0.16}, "S": {"a": 0.137, "b": 0.113, "c": 0.124}}}, "structure": {"cell": {"a": 9.024, "b": 6.864, "c": 7.281, "beta": 92.8}, "sites": [["K", "4e", 0.1349, 0.0899, 0.1657], ["H", "4e", 0.4233, 0.5466, 0.3843], ["H", "4e", 0.4738, 0.1131, 0.3108], ["H", "4e", 0.5009, 0.2148, 0.6306], ["C", "4e", 0.4504, 0.6644, 0.2911], ["O", "4e", 0.0795, 0.6939, 0.0519], ["O", "4e", 0.1579, 0.0315, 0.7966], ["O", "4e", 0.2722, 0.0518, 0.5049], ["O", "4e", 0.3165, 0.7379, 0.2001], ["S", "4e", 0.1982, 0.5744, 0.1325]], "relaxed_in": "r²SCAN+rVV10", "starting_structure": "a measured one from the Crystallography Open Database"}, "ground_state": {"method": "r²SCAN+rVV10", "program": "dft", "energy_above_hull_meV_per_atom": 143, "magnetic_order": "none"}, "notes_on_the_results": {"notes": ["The optical frequencies at Γ are without the shift of the longitudinal modes, which takes none above the highest.", "The zone's boundary is listed only where a wave doubles the cell. The softest mode there has 44% of its kinetic energy on O, 33% on K and 21% on S, and moves the atoms mostly along b. O moves furthest."]}, "run_times": {"this_property": ["r²SCAN+rVV10 single point, 273 runs: from 5 s (40 atoms, 32 k-points) to 70 s (80 atoms, 16 k-points) on 16 vCPUs, summing to 83 min.", "r²SCAN DFPT permittivity and Born charges with their ground state (40 atoms, 24 k-points, further k-points of its own for the field's response): 11 s on 16 vCPUs (AMD EPYC).", "phonopy, phonon spectrum and thermal properties from given force constants (40 atoms): 32 s on 4 vCPUs (Intel Xeon).", "phonopy, phonon density of states from given force constants (40 atoms): 4 s on 4 vCPUs (Intel Xeon).", "phonopy, phonon dispersion from given force constants (40 atoms): 2 s on 4 vCPUs (Intel Xeon).", "Together these used 22 vCPU-hours."]}}